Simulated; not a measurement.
{"formula": "YPdAl2", "space_group": "Cmcm", "property": "plasma frequency and Fermi velocity", "method": {"name": "r²SCAN", "program": "The DFT code and BoltzTraP2 26.3.1", "known_error": "In our tests on 28 metals, its plasma frequencies missed the measured ones by 13% in the median and were mostly too high, most of all in the magnets Fe and FeSn, at 1.7 and 2.6 times the measured."}, "notes": ["BoltzTraP2 interpolated the bands from 240 irreducible k-points. The sums over the Fermi surface are at 300 K, without spin–orbit coupling. The plasma frequency is Drude's, unscreened. All electrons are taken to have one mean free path λ, which isn't calculated. Correlations that make electrons heavier are left out."], "structure": {"cell": {"a": 4.269, "b": 10.306, "c": 6.917}, "sites": [["Y", "4c", 0, 0.0691, 0.25], ["Pd", "4c", 0, 0.7889, 0.25], ["Al", "8f", 0, 0.3536, 0.0539]], "relaxed_in": "r²SCAN", "starting_structure": "a calculated one from the Alexandria database"}, "values": {"plasma_frequency_eV": 3.85, "rms_fermi_velocity_1e5_m_per_s": 5.19, "resistivity_times_mean_free_path_1e-16_ohm_m2": 18.5, "lowest_plasma_frequency_eV": 3.06, "highest_plasma_frequency_eV": 4.7, "resistivity_times_mean_free_path_along_best_axis_1e-16_ohm_m2": 12.7, "resistivity_times_mean_free_path_along_worst_axis_1e-16_ohm_m2": 27.4}, "ground_state": {"method": "r²SCAN", "program": "dft", "energy_above_hull_meV_per_atom": 0, "magnetic_order": "none"}, "notes_on_the_results": {"notes": ["The plasma frequency is 4.70 eV along a, 3.62 along b and 3.06 along c, with a root mean square of 3.85. On their own k-mesh, these sums have 0.40 states per eV and atom at the Fermi level.", "The resistivity times λ is 12.7 × 10⁻¹⁶ Ω m² along a, 21.2 along b and 27.4 along c, with a harmonic mean of 18.5."]}, "run_times": {"this_property": ["r²SCAN single point with band energies (8 atoms, 288 k-points, bands at 102 k-points): 16 s on 4 vCPUs (AMD EPYC).", "r²SCAN single point with band energies, 2 runs (8 atoms, 288 k-points): 10 s (bands at 240 k-points) and 13 s (bands at 320 k-points) on 16 vCPUs (AMD EPYC).", "BoltzTraP2, band interpolation and Boltzmann transport, 2 runs (8 atoms, 5 bands): 4 s (102 irreducible k-points) and 5 s (240 irreducible k-points) on 4 vCPUs (AMD EPYC).", "Together these used 7.8 vCPU-minutes."]}}